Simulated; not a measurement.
{"formula": "YAu6Ga", "space_group": "C2/m", "property": "band gap", "method": {"name": "HSE06, without phonons or spin–orbit coupling", "program": "dft", "known_error": "In our tests HSE06 closed several narrow gaps, of up to 0.3 eV, and an optical one of 0.75 eV. A zero can also be false where the real crystal has a lower symmetry."}, "structure": {"cell": {"a": 9.372, "b": 4.36, "c": 7.831, "beta": 112.47}, "sites": [["Y", "2a", 0, 0, 0], ["Au", "4i", 0.2207, 0, 0.3784], ["Au", "4i", 0.2602, 0, 0.8654], ["Au", "4i", 0.4798, 0, 0.2692], ["Ga", "2c", 0, 0, 0.5]], "relaxed_in": "r²SCAN", "starting_structure": "a calculated one from the Alexandria database"}, "values": {"band_gap_eV": 0.0, "band_gap_with_spin_orbit_eV": null}, "ground_state": {"method": "r²SCAN", "program": "dft", "energy_above_hull_meV_per_atom": 54, "band_gap_eV": 0.0, "band_gap_with_spin_orbit_eV": 0.0, "magnetic_order": "none"}, "notes_on_the_results": {"notes": ["HSE06 with spin–orbit coupling wasn't run, since so plain a metal would have no gap with it either."]}, "run_times": {"this_property": ["HSE06 single point with band energies (8 atoms, 98 k-points, bands at 8 k-points): 23 s on 16 vCPUs (AMD EPYC)."]}}